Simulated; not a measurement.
{"formula": "Sc5ZrPd6", "space_group": "Immm", "property": "Bader charges", "method": {"name": "r²SCAN, with Bader's analysis of the density", "program": "our DFT code", "known_error": "In our tests on over 100 crystals, our DFT code's and VASP's mean charges of an element differed by 0.01 e in the median, and by about 0.3 e at most, in perchlorates, where our DFT code's match a calculation with all the electrons."}, "notes": ["A Bader charge is not an oxidation state: in a salt it's usually smaller, and in an alloy it also counts how the atoms share the space.", "Our own script averages the atoms' charges, and gives any maximum of the density on a bond between two like atoms of a non-metal or metalloid to those atoms.", "Electrons between the atoms, as in an electride, count as an atom's unless the density has a maximum there."], "structure": {"cell": {"a": 4.675, "b": 6.615, "c": 14.019}, "sites": [["Sc", "2a", 0, 0, 0], ["Sc", "4i", 0, 0, 0.3303], ["Sc", "4j", 0.5, 0, 0.1659], ["Zr", "2d", 0.5, 0, 0.5], ["Pd", "4h", 0, 0.243, 0.5], ["Pd", "8l", 0, 0.253, 0.1648]], "relaxed_in": "r²SCAN", "starting_structure": "a calculated one from the Alexandria database"}, "values": {"mean_charges_e": {"Sc": 1.6, "Zr": 1.62, "Pd": -1.6}, "mean_basin_volumes_Å3": {"Sc": 11.0, "Zr": 14.0, "Pd": 24.6}}, "ground_state": {"method": "r²SCAN", "program": "our DFT code", "energy_above_hull_meV_per_atom": 20, "magnetic_order": "none"}, "run_times": {"this_property": ["Our DFT code, r²SCAN single point with Bader charges (12 atoms, 432 k-points): 15 s on 16 vCPUs (AMD EPYC)."]}}